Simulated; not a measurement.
{"material": "amorphous SiO₂/largely crystalline HfO₂ with an oxide layer of 50% Al and 50% Ca", "family": "dipole layers between amorphous silica and largely crystalline hafnia", "design": {"dopant": "Ca", "codopant": "Al", "share": 50}, "added_cations_1e14_per_cm2": {"Al": 3.63, "Ca": 3.63}, "method": "Learned potentials made this structure. NEP89 quenched the two films, and PET-MAD relaxed them, and then, with every mass set to 25 u, melted the middle of the stack at 5000 K, held it at 3200 K for 4.5 ps, cooled it to 1400 K in 9 ps and then to 100 K, and relaxed it. r²SCAN at 500 eV (PAW, Γ point, dipole correction) then relaxed it for up to 12 steps, towards 0.12 eV/Å. Atoms tagged 0 stayed where the potentials put them, and those tagged 2 moved as one body. The undoped stacks' and crystalline oxides' values were calculated beforehand in the DFT code, with the same PAW files. A threshold shift is the vacuum step of a blank, which is the same stack with a layer of HfO₂, less this stack's.", "check_against_measurements": "This method missed its check: for six elements, differences between mean shifts were 0.32 V off, where 0.25 was allowed and predicting no change gives 0.44. That supports a large change's direction, and not its size. The other quantities are unchecked. Measured with Al alone, in other stacks: +40 mV for each 10¹⁴/cm² (Suarez-Segovia et al., IEEE Electron Device Letters), and +0.12 V for 0.56 nm of its oxide (Zheng et al., IEEE Transactions on Electron Devices, 2022). No measured shift was compared for Ca.", "limits": "There is no silicon channel, gate metal or fixed charge, and the layer was put at the interface by hand. The potentials have no explicit long-range electrostatics. PET-MAD's energies favour large dipoles more than r²SCAN's do, so it probably exaggerates differences between layers. The slab's free faces can set its gap. The melt's height is fixed by an assumed volume for each oxide, which the added thickness mostly repeats.", "note": "This is one small glass. Its step scatters from glass to glass by 0.6 to 1.2 V, depending on the layer, so only the mean of many is a prediction. A state's shares are as the DFT code divides it among the atoms, and another division would give other shares.", "zero_of_the_shifts": "The blank only adds HfO₂ to HfO₂, which should shift nothing, yet its vacuum step lies 0.26 ± 0.05 V from that of the stack with no layer, for an unknown cause. So the zero of these shifts is unsure by about that much, and those from the blank were mostly more negative than the measured ones.", "threshold_shift_of_all_cells_V": {"mean": -0.407, "standard_error": 0.08, "cells": 128, "mean_from_the_stack_with_no_layer": -0.143}, "r2SCAN": {"vacuum_step_hafnia_less_silica_eV": -0.49, "slab_gap_eV": 4.424, "highest_filled_state_shares": {"O": 0.95, "Si": 0.0, "Hf": 0.04, "Al": 0.0, "Ca": 0.0}, "lowest_empty_state_shares": {"O": 0.67, "Si": 0.26, "Hf": 0.03, "Al": 0.01, "Ca": 0.04}, "threshold_shift_V": -1.513, "largest_force_left_eV_per_angstrom": 0.062, "dopants": {"Al": {"effective_coordination_number": 4.52, "oxygen_bond_angstrom": 1.837, "share_of_its_oxygens_on_Si": 0.53, "share_of_its_oxygens_on_Hf": 0.59}, "Ca": {"effective_coordination_number": 5.31, "oxygen_bond_angstrom": 2.314, "share_of_its_oxygens_on_Si": 0.5, "share_of_its_oxygens_on_Hf": 0.5}}, "Si_O_Si_bridges": 42, "oxygens_on_one_Si": 12, "O_O_bonds": 0}, "structure_from_the_learned_potentials": {"cell_angstrom": [10.5, 10.5, 29.0], "elements": "O O Si O Si Si Si O O O O Si O O O O O O O Si O Si O Si O Si Si O O Si O Si O O O O O Si O O Si O Si Si O O Si O O O O Si Si O O O Si O Si O O O O O O O O Si O Si Si O Hf O O Hf O Hf O O Hf O Hf O O O O O Hf Hf O O Hf O O O O Hf O O Hf O O O O O O O Hf Hf O O O O Hf O Hf O Hf Hf O O Hf Hf Hf O O Hf O O Hf O Hf O O O O Hf O Hf O O O O O Al O O O Al Ca O Al O O Ca O O Ca O Ca Al", "tags": "011100011011011010010101011011011011110001000101111110110001100010011101221111111222212112211211212112111122122121222221122211212222211122112121111111111111111111", "positions_angstrom": [[1.367, 3.552, 9.152], [2.178, 4.964, 11.314], [7.092, 4.59, 9.569], [6.498, 4.629, 13.487], [2.68, 0.043, 7.357], [1.785, 3.06, 7.656], [7.221, 2.867, 6.041], [4.799, 9.078, 13.453], [9.074, 9.507, 11.123], [1.906, 1.447, 7.589], [6.477, 9.0, 11.427], [5.149, 8.352, 12.045], [5.672, 4.278, 8.744], [1.329, 7.366, 15.756], [5.608, 6.869, 12.542], [3.459, 10.0, 8.703], [9.297, 3.401, 14.969], [0.466, 3.497, 6.731], [2.461, 7.602, 8.683], [8.525, 2.344, 14.048], [6.526, 1.433, 5.64], [1.553, 7.8, 14.176], [8.234, 2.994, 7.393], [7.544, 9.921, 10.696], [9.153, 5.465, 6.663], [6.887, 5.776, 12.457], [8.454, 2.094, 10.945], [6.089, 9.77, 6.874], [7.274, 0.966, 11.105], [4.095, 9.042, 14.935], [8.081, 5.749, 8.982], [10.393, 10.297, 10.551], [1.035, 2.662, 11.771], [5.876, 3.805, 6.254], [8.282, 8.988, 13.97], [1.193, 0.112, 11.519], [6.678, 5.275, 10.953], [1.913, 3.505, 10.663], [10.291, 7.312, 7.976], [7.688, 7.738, 7.452], [4.943, 3.433, 7.565], [8.642, 2.684, 12.444], [8.811, 6.591, 7.784], [9.366, 3.856, 6.511], [3.839, 0.305, 6.21], [3.976, 8.397, 10.88], [5.399, 0.698, 6.606], [3.087, 2.293, 10.661], [0.135, 7.88, 13.396], [8.262, 6.584, 12.844], [2.459, 9.187, 14.41], [2.231, 5.126, 12.972], [9.064, 7.538, 13.899], [5.242, 8.067, 8.664], [7.938, 3.267, 9.977], [3.51, 4.309, 13.489], [3.756, 8.474, 9.235], [8.5, 3.417, 5.122], [6.584, 8.789, 8.041], [3.013, 1.206, 13.092], [2.537, 6.734, 13.401], [1.533, 9.385, 7.061], [3.312, 3.668, 7.354], [7.314, 9.8, 9.09], [4.834, 10.152, 15.897], [0.505, 9.265, 9.454], [5.182, 1.82, 7.796], [8.884, 10.084, 15.015], [6.759, 3.956, 18.185], [2.174, 1.437, 11.78], [1.046, 8.33, 8.24], [9.716, 1.277, 10.231], [8.284, 9.56, 22.344], [4.786, 0.495, 23.871], [6.804, 6.577, 18.117], [1.261, 0.052, 18.57], [8.375, 9.303, 20.07], [3.102, 3.099, 16.423], [10.027, 1.095, 18.196], [7.011, 1.902, 14.5], [9.968, 2.574, 19.741], [10.031, 5.428, 22.063], [1.279, 4.308, 22.348], [3.034, 0.172, 22.06], [3.032, 5.419, 22.053], [10.138, 9.032, 18.053], [10.034, 0.177, 22.052], [8.275, 3.998, 20.245], [1.173, 5.202, 18.573], [6.533, 6.895, 23.445], [1.281, 0.494, 23.872], [2.747, 6.565, 18.082], [4.7, 10.421, 18.398], [1.279, 2.936, 23.822], [1.236, 3.981, 20.232], [9.974, 3.98, 18.311], [4.778, 2.937, 23.826], [8.272, 5.28, 18.594], [3.031, 2.893, 21.866], [6.453, 9.306, 18.319], [6.449, 2.705, 19.671], [8.28, 5.747, 23.878], [4.677, 9.343, 20.165], [1.222, 6.726, 20.012], [1.218, 9.305, 20.182], [1.305, 1.47, 19.987], [10.032, 8.15, 21.865], [6.532, 8.149, 21.861], [6.538, 7.83, 19.699], [10.033, 6.898, 23.45], [4.783, 5.746, 23.867], [4.763, 6.861, 19.878], [10.034, 2.901, 21.864], [8.123, 1.492, 19.764], [3.034, 6.892, 23.441], [3.033, 8.145, 21.857], [10.034, 1.644, 23.446], [6.534, 0.176, 22.054], [6.534, 1.642, 23.45], [3.063, 2.601, 19.81], [3.92, 4.995, 16.21], [8.284, 0.494, 23.872], [1.283, 9.559, 22.343], [3.033, 1.642, 23.45], [10.025, 7.864, 19.776], [4.783, 3.922, 20.22], [8.282, 8.189, 23.818], [3.031, 7.861, 19.728], [4.782, 8.187, 23.815], [8.285, 2.936, 23.82], [4.782, 4.304, 22.347], [6.534, 5.424, 22.056], [8.283, 4.311, 22.35], [2.888, 3.89, 18.316], [6.347, 1.253, 17.763], [8.361, 6.704, 20.076], [1.285, 8.188, 23.816], [4.784, 9.558, 22.344], [4.755, 1.433, 19.765], [8.178, 0.036, 18.354], [1.285, 5.746, 23.874], [10.276, 9.507, 15.618], [6.528, 2.897, 21.869], [10.025, 6.546, 17.989], [4.024, 7.579, 15.647], [10.22, 7.839, 16.585], [0.854, 4.812, 13.704], [9.385, 0.902, 14.163], [1.494, 2.526, 15.424], [0.446, 3.973, 15.174], [4.891, 5.307, 18.303], [7.838, 0.014, 16.184], [2.73, 6.346, 16.352], [1.373, 4.898, 16.453], [9.151, 7.012, 15.42], [1.203, 0.6, 14.404], [2.909, 1.339, 17.891], [2.946, 9.289, 18.217], [4.912, 5.808, 14.465], [4.726, 2.278, 15.682], [4.996, 2.642, 13.37], [6.148, 1.14, 15.937]]}, "structure_after_r2SCAN": {"cell_angstrom": [10.5, 10.5, 29.0], "elements": "O O Si O Si Si Si O O O O Si O O O O O O O Si O Si O Si O Si Si O O Si O Si O O O O O Si O O Si O Si Si O O Si O O O O Si Si O O O Si O Si O O O O O O O O Si O Si Si O Hf O O Hf O Hf O O Hf O Hf O O O O O Hf Hf O O Hf O O O O Hf O O Hf O O O O O O O Hf Hf O O O O Hf O Hf O Hf Hf O O Hf Hf Hf O O Hf O O Hf O Hf O O O O Hf O Hf O O O O O Al O O O Al Ca O Al O O Ca O O Ca O Ca Al", "tags": "011100011011011010010101011011011011110001000101111110110001100010011101221111111222212112211211212112111122122121222221122211212222211122112121111111111111111111", "positions_angstrom": [[1.367, 3.552, 9.152], [2.059, 4.934, 11.292], [7.065, 4.609, 9.571], [6.294, 4.535, 13.411], [2.68, 0.043, 7.357], [1.785, 3.06, 7.656], [7.221, 2.867, 6.041], [4.543, 9.03, 13.437], [8.977, 9.444, 11.112], [1.906, 1.447, 7.589], [6.353, 8.951, 11.441], [5.01, 8.306, 12.068], [5.672, 4.278, 8.744], [0.944, 7.265, 15.663], [5.396, 6.813, 12.597], [3.459, 10.0, 8.703], [8.918, 3.4, 14.922], [0.466, 3.497, 6.731], [2.461, 7.602, 8.683], [8.184, 2.299, 14.024], [6.526, 1.433, 5.64], [1.225, 7.734, 14.108], [8.234, 2.994, 7.393], [7.439, 9.87, 10.714], [9.153, 5.465, 6.663], [6.655, 5.721, 12.42], [8.326, 2.049, 10.932], [6.089, 9.77, 6.874], [7.148, 0.919, 11.084], [3.747, 8.92, 14.873], [8.081, 5.749, 8.982], [10.284, 10.249, 10.536], [0.881, 2.628, 11.721], [5.876, 3.805, 6.254], [7.965, 8.961, 13.852], [1.033, 0.078, 11.561], [6.519, 5.314, 10.889], [1.83, 3.469, 10.678], [10.291, 7.312, 7.976], [7.688, 7.738, 7.452], [4.943, 3.433, 7.565], [8.449, 2.626, 12.437], [8.811, 6.591, 7.784], [9.366, 3.856, 6.511], [3.839, 0.305, 6.21], [3.89, 8.372, 10.866], [5.399, 0.698, 6.606], [2.997, 2.251, 10.749], [-0.177, 7.872, 13.317], [8.033, 6.541, 12.724], [2.136, 9.109, 14.354], [2.024, 5.111, 12.944], [8.76, 7.521, 13.786], [5.242, 8.067, 8.664], [7.872, 3.269, 9.99], [3.31, 4.337, 13.502], [3.756, 8.474, 9.235], [8.5, 3.417, 5.122], [6.584, 8.789, 8.041], [2.779, 1.166, 13.16], [2.212, 6.726, 13.303], [1.533, 9.385, 7.061], [3.312, 3.668, 7.354], [7.314, 9.8, 9.09], [4.431, 10.028, 15.866], [0.505, 9.265, 9.454], [5.182, 1.82, 7.796], [8.519, 10.017, 14.968], [6.228, 3.743, 18.052], [2.007, 1.403, 11.815], [1.046, 8.33, 8.24], [9.588, 1.224, 10.221], [7.729, 9.302, 22.203], [4.231, 0.238, 23.73], [6.265, 6.369, 17.962], [0.729, -0.152, 18.416], [7.834, 9.06, 19.945], [2.682, 2.94, 16.304], [9.489, 0.907, 18.071], [6.666, 1.839, 14.448], [9.444, 2.371, 19.599], [9.476, 5.17, 21.922], [0.724, 4.051, 22.207], [2.479, -0.086, 21.918], [2.477, 5.161, 21.912], [9.606, 8.842, 17.943], [9.479, -0.081, 21.91], [7.738, 3.77, 20.093], [0.663, 5.007, 18.441], [5.978, 6.637, 23.304], [0.726, 0.236, 23.731], [2.258, 6.386, 17.979], [4.184, 10.212, 18.24], [0.724, 2.678, 23.681], [0.693, 3.746, 20.083], [9.457, 3.793, 18.167], [4.223, 2.68, 23.685], [7.742, 5.058, 18.45], [2.476, 2.636, 21.725], [5.936, 9.102, 18.183], [5.926, 2.468, 19.534], [7.725, 5.49, 23.737], [4.135, 9.124, 20.009], [0.687, 6.494, 19.888], [0.68, 9.079, 20.03], [0.784, 1.24, 19.834], [9.477, 7.893, 21.724], [5.977, 7.891, 21.72], [6.009, 7.614, 19.556], [9.478, 6.64, 23.309], [4.228, 5.488, 23.726], [4.238, 6.658, 19.786], [9.479, 2.643, 21.723], [7.607, 1.264, 19.685], [2.478, 6.635, 23.3], [2.478, 7.887, 21.716], [9.479, 1.386, 23.305], [5.979, -0.082, 21.913], [5.978, 1.384, 23.308], [2.529, 2.378, 19.669], [3.504, 4.85, 16.147], [7.729, 0.236, 23.731], [0.728, 9.301, 22.202], [2.478, 1.384, 23.309], [9.498, 7.633, 19.647], [4.245, 3.677, 20.089], [7.727, 7.932, 23.677], [2.506, 7.669, 19.598], [4.227, 7.929, 23.674], [7.73, 2.678, 23.679], [4.227, 4.047, 22.206], [5.978, 5.166, 21.915], [7.728, 4.053, 22.209], [2.37, 3.697, 18.19], [5.898, 1.072, 17.689], [7.828, 6.467, 19.923], [0.73, 7.93, 23.675], [4.229, 9.301, 22.202], [4.214, 1.211, 19.598], [7.663, -0.169, 18.274], [0.73, 5.489, 23.732], [9.907, 9.426, 15.573], [5.973, 2.639, 21.728], [9.536, 6.363, 17.837], [3.656, 7.445, 15.561], [9.806, 7.69, 16.496], [0.607, 4.749, 13.585], [9.04, 0.864, 14.187], [1.096, 2.439, 15.245], [0.09, 3.907, 15.017], [4.358, 5.092, 18.268], [7.392, -0.129, 16.08], [2.313, 6.19, 16.248], [0.946, 4.792, 16.323], [8.749, 6.95, 15.288], [0.848, 0.479, 14.326], [2.384, 1.156, 17.696], [2.42, 9.104, 18.07], [4.846, 5.676, 14.66], [4.351, 2.156, 15.6], [4.7, 2.604, 13.315], [5.755, 1.021, 15.869]]}, "run_times": ["melt and quench of 2 cells with the learned potential PET-MAD, 64 runs (162 atoms): 1,917 to 4,628 s each on 4 vCPUs (AMD EPYC, Intel Xeon).", "r²SCAN relaxation, 128 runs (162 atoms): 103 to 1,247 s each on 16 vCPUs (AMD EPYC, Intel Xeon).", "HSE06 single point, 4 runs (162 atoms): 404 to 486 s each on 16 vCPUs (AMD EPYC)."]}